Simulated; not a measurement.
{"formula": "SrPuGeO5", "space_group": "C2/c", "property": "band gap", "method": {"name": "HSE06, without phonons or spin–orbit coupling", "program": "dft", "known_error": "We have no test on such magnets, and in our tests on four magnetic dioxides of actinides HSE06 missed the measured gap by 0.3 eV on average."}, "notes": ["The least direct gap is taken within one spin.", "Spin–orbit coupling, which is left out, splits a partly filled f shell, and may change this gap markedly.", "Coordinates of k are in the reciprocal axes of the conventional cell.", "The remaining notes are on the crystal's structure and ground state.", "A partly filled 5f shell has several states in r²SCAN, and a calculation can end in one that is up to 0.1 eV per atom above the lowest, with another gap and another ranking of the magnetic orders.", "r²SCAN puts the filled 5f levels of plutonium too high and the empty ones too low, so the real gap may be much wider than r²SCAN's, as it was by 1.5 to 2 eV in our tests of three dioxides.", "r²SCAN can choose the wrong magnetic order, or give one to a crystal that really has none."], "caution": "The crystal's structure or ground state is in some doubt; see the notes after the results.", "structure": {"cell": {"a": 7.058, "b": 9.645, "c": 7.722, "beta": 110.85}, "sites": [["Sr", "4e", 0, 0.3391, 0.25], ["Pu", "4a", 0, 0, 0], ["Ge", "4e", 0, 0.6802, 0.25], ["O", "4e", 0, 0.0869, 0.25], ["O", "8f", 0.1152, 0.2132, 0.6297], ["O", "8f", 0.1686, 0.4334, 0.9118]], "relaxed_in": "r²SCAN", "starting_structure": "a calculated one from the Alexandria database"}, "values": {"band_gap_eV": 3.08, "gap_type": "indirect", "valence_top_at": "zone-boundary point k = (0, 1, 0)", "conduction_bottom_at": "Γ", "least_direct_gap_eV": 3.16, "least_direct_gap_at": "Γ", "band_gap_with_spin_orbit_eV": null}, "ground_state": {"method": "r²SCAN", "program": "dft", "energy_above_hull_meV_per_atom": 74, "band_gap_eV": 0.83, "band_gap_with_spin_orbit_eV": 0.8, "magnetic_order": "ferromagnetic", "kind_of_order_is_decided_in_this_method": false}, "notes_on_the_results": {"notes": ["Both edges belong to the majority spin.", "HSE06 with spin–orbit coupling isn't set up here for magnets. The change that the coupling makes in r²SCAN would leave a gap of 3.06 eV, but what it does to this partly filled shell there needn't hold in HSE06.", "The remaining notes are on the crystal's structure and ground state.", "The ground state's moments on plutonium are the spins alone, without the orbital moments that spin–orbit coupling brings. The real moments on plutonium, and their order, may be quite different, or they may vanish.", "The magnetic order is undecided, since the lowest states are too close to rank with confidence."]}, "run_times": {"this_property": ["HSE06 single point with band energies, 2 runs (16 atoms, 30 k-points, bands at 5 k-points, spin-polarised): 3.0 to 3.4 min each on 16 vCPUs (AMD EPYC).", "PBEsol+U single point, 2 runs (16 atoms, 12 k-points, spin-polarised): 7 to 10 s each on 4 vCPUs (AMD EPYC).", "PBEsol+U search for the lowest filling of the orbitals (16 atoms, 12 k-points, spin-polarised, light settings): 80 s on 4 vCPUs (AMD EPYC).", "Together these used 1.8 vCPU-hours."]}}